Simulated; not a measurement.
{"formula": "TmCd", "space_group": "Pm-3m", "property": "relaxed structure and ground state", "method": {"name": "LAK", "program": "VASP 6.6.1", "in_general": "The crystal is relaxed with density functional theory in VASP, a plane-wave PAW code, using LAK, a meta-GGA functional, with spin. DFT starts from a learned potential's guess (PET-MAD or PET-OMat) where that lies near the starting structure, and from the starting structure too where the guess goes far. A few collinear magnetic orders are tried wherever a moment survives, and the relaxation keeps the starting symmetry unless such an order lowers it. All this is at 0 K, for perfectly ordered crystals, without zero-point energy, spin–orbit coupling, a Hubbard U or long-range dispersion forces. VASP gives the energies, forces and stresses, and our own optimiser moves the atoms and the cell, with the stress corrected for the finite cutoff.", "caveats": ["Holding 4f in the core can leave false steps in formation energy against La and Lu, which keep it in the valence. We haven't measured them in LAK. A frozen 4f shell overstates the lanthanides' contraction. In our r²SCAN tests against measured cells, insulators' volumes were typically 2% too large with Pr or Nd and 1 to 2% too small with Dy to Tm, against 0.5% too large with Y, La or Lu.", "Our PAW files hold the 4f electrons of Tm in the core, as those of a trivalent ion, so its 4f moments and levels are left out unless a method treats that shell by name."]}, "notes": ["Tm is calculated as trivalent, with its 4f electrons held in the core, so their moment and levels are left out.", "Holding 4f in the core can leave false steps in formation energy against La and Lu, which keep it in the valence. We haven't measured them in LAK. A frozen 4f shell overstates the lanthanides' contraction. In our r²SCAN tests against measured cells, insulators' volumes were typically 2% too large with Pr or Nd and 1 to 2% too small with Dy to Tm, against 0.5% too large with Y, La or Lu."], "structure": {"cell": {"a": 3.745}, "sites": [["Tm", "1a", 0, 0, 0], ["Cd", "1b", 0.5, 0.5, 0.5]], "relaxed_in": "LAK", "starting_structure": "a measured one from the Crystallography Open Database", "before_relaxation": {"space_group": "Pm-3m", "cell": {"a": 3.645}, "sites": [["Tm", "1a", 0, 0, 0], ["Cd", "1b", 0.5, 0.5, 0.5]]}}, "values": {"volume_Å3_per_atom": 26.25, "density_g_per_cm3": 8.9, "formation_energy_eV_per_atom": -0.265, "band_gap_eV": 0.0, "magnetic_order_without_4f_moments": "none"}, "measured": ["Measured at an unlisted temperature: a = 3.645 Å (Dopovidi Akademii Nauk Ukrains'koi RSR, page 1025, 1966; COD 1524774). The relaxed volume is 8.5% larger."], "notes_on_the_results": {"notes": ["Relaxed TmCd: space group Pm-3m, 2 atoms in the primitive cell, 26.25 Å³ per atom, 8.90 g/cm³", "Neighbours: Tm has 8 Cd at 3.24 Å and 6 Tm at 3.74 Å. Cd has 8 Tm at 3.24 Å and 6 Cd at 3.74 Å.", "Formation energy: −0.265 eV per atom, from hcp Tm (space group P6_3/mmc, with weak ferromagnetic 5d moments in LAK) and hcp Cd (space group P6_3/mmc).", "Magnetism: no moments. No lower state came from starting with parallel spins. Tm's 4f moment is left out, since its 4f electrons are held in the core.", "Band gap (LAK): none, so it is a metal. The density of states at the Fermi level, averaged over about 0.1 eV, is 0.65 per eV per atom."]}, "run_times": {"this_calculation": ["The learned potential PET-OMat, first guess at the structure, which DFT may not use (2 atoms): 10 s on 4 vCPUs (Intel Xeon).", "VASP, LAK single point, 3 runs (2 atoms, light settings): from 19 s (686 k-points) to 34 s (686 k-points, spin-polarised) on 4 vCPUs (Intel Xeon), summing to 85 s.", "The learned potential PET-OMat, finite-difference Hessian to precondition DFT's relaxation, 2 runs (2 atoms): 10 to 11 s each on 4 vCPUs (Intel Xeon).", "VASP, LAK relaxation, 2 runs (2 atoms, 3 steps): 69 s (11×11×11 k-mesh) and 2.6 min (2,048 k-points) on 4 vCPUs.", "VASP, LAK single point with band energies (2 atoms, 864 k-points, bands at 85 k-points): 74 s on 4 vCPUs (AMD EPYC).", "Together these used 28 vCPU-minutes."]}}